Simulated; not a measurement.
{"formula": "KRaTaS4", "space_group": "P2_1/m", "property": "electric field gradients and quadrupole couplings", "method": {"name": "r²SCAN+rVV10", "program": "dft", "known_error": "In our tests on 74 crystals, 83 quadrupole couplings of various elements lay typically 10% from the measured ones, and within 25% four times in five, though small ones can be far off."}, "notes": ["The gradients are for atoms at rest. Vzz is the tensor's principal value of largest size. A coupling is the size of eQVzz/h, for the isotope's tabulated quadrupole moment Q (Stone, IAEA, INDC(NDS)-0833, 2021). A site's number counts its element's sites in the structure's order.", "Spin–orbit coupling is left out, which can move the gradients at and beside Ta. In our tests it moved some heavy elements' by next to nothing, and Bi's in Bi₂Se₃ by over half.", "We haven't compared a gradient at Ra with measurement, so the known error doesn't cover it.", "The remaining notes are on the crystal's structure and ground state.", "Nearly all the compounds of Ra from which the hull is built are copies of like elements' compounds, so a missing competing phase is likelier than usual.", "The gap in r²SCAN+rVV10 is typically 20 to 30% too narrow, by our tests."], "structure": {"cell": {"a": 7.222, "b": 6.942, "c": 8.923, "beta": 107.71}, "sites": [["K", "2e", 0.203, 0.25, 0.4267], ["Ra", "2e", 0.2755, 0.25, 0.952], ["Ta", "2e", 0.7008, 0.25, 0.7821], ["S", "2e", 0.8633, 0.25, 0.0462], ["S", "2e", 0.9086, 0.25, 0.636], ["S", "4f", 0.5007, 0.0072, 0.2692]], "relaxed_in": "r²SCAN+rVV10", "starting_structure": "a guess, made by putting other elements into another crystal's structure, with its cell estimated from like compounds, by learned potentials and a fit to DFT's volumes"}, "values": {"sites": {"K": {"Vzz_1e21_V_per_m2": 0.75, "asymmetry": 0.37, "Vzz_axis": "towards a neighbouring S", "isotope": "39K", "quadrupole_coupling_size_MHz": 1.09, "highest_NQR_line_MHz": 0.56}, "Ra": {"Vzz_1e21_V_per_m2": -13.7, "asymmetry": 0.53}, "Ta": {"Vzz_1e21_V_per_m2": -9.91, "asymmetry": 0.09, "isotope": "181Ta", "quadrupole_coupling_size_MHz": 760, "highest_NQR_line_MHz": 163}, "S1": {"Vzz_1e21_V_per_m2": -0.78, "asymmetry": 0.18, "isotope": "33S", "quadrupole_coupling_size_MHz": 1.31, "highest_NQR_line_MHz": 0.657}, "S2": {"Vzz_1e21_V_per_m2": -1.0, "asymmetry": 0.46, "isotope": "33S", "quadrupole_coupling_size_MHz": 1.67, "highest_NQR_line_MHz": 0.866}, "S3": {"Vzz_1e21_V_per_m2": -1.6, "asymmetry": 0.22, "isotope": "33S", "quadrupole_coupling_size_MHz": 2.69, "highest_NQR_line_MHz": 1.36}}}, "ground_state": {"method": "r²SCAN+rVV10", "program": "dft", "energy_above_hull_meV_per_atom": 19, "magnetic_order": "none"}, "run_times": {"this_property": ["r²SCAN+rVV10 single point with electric field gradients (14 atoms, 96 k-points): 16 s on 16 vCPUs (Intel Xeon)."]}}